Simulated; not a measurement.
{"formula": "Ag8GeS6", "space_group": "Pmn2_1", "property": "Bader charges", "method": {"name": "r²SCAN, with Bader's analysis of the density", "program": "our DFT code", "known_error": "In our tests on over 100 crystals, our DFT code's and VASP's mean charges of an element differed by 0.01 e in the median, and by about 0.3 e at most, in perchlorates, where our DFT code's match a calculation with all the electrons."}, "notes": ["Sites are numbered by element in the order of the structure's list, and are given only where an element's atoms differ by 0.05 e or more.", "A Bader charge is not an oxidation state: in a salt it's usually smaller, and in an alloy it also counts how the atoms share the space.", "Our own script averages the atoms' charges, and gives any maximum of the density on a bond between two like atoms of a non-metal or metalloid to those atoms.", "The remaining notes are on the crystal's structure and ground state.", "r²SCAN puts Cu's and Ag's filled d levels too high, so such a compound's gap is typically 0.6 to 1.1 eV too narrow, and can close."], "values": {"mean_charges_e": {"Ag": 0.39, "Ge": 1.43, "S": -0.75}, "charges_of_unlike_sites_e": {"Ag1": 0.43, "Ag2": 0.34, "Ag3": 0.4, "Ag4": 0.39, "Ag5": 0.38, "S1": -0.7, "S2": -0.79, "S3": -0.7, "S4": -0.76, "S5": -0.79}, "mean_basin_volumes_Å3": {"Ag": 19.1, "Ge": 12.4, "S": 22.8}}, "structure": {"cell": {"a": 7.672, "b": 7.48, "c": 10.54}, "sites": [["Ag", "2a", 0, 0.124, 0], ["Ag", "2a", 0, 0.2122, 0.442], ["Ag", "4b", 0.2018, 0.647, 0.1167], ["Ag", "4b", 0.2041, 0.6059, 0.8279], ["Ag", "4b", 0.2034, 0.0303, 0.2308], ["Ge", "2a", 0, 0.7457, 0.483], ["S", "2a", 0, 0.3038, 0.2122], ["S", "2a", 0, 0.5081, 0.6117], ["S", "2a", 0, 0.7873, 0.9649], ["S", "2a", 0, 0.983, 0.61], ["S", "4b", 0.2402, 0.7452, 0.3646]], "relaxed_in": "r²SCAN", "starting_structure": "a calculated one from the Alexandria database"}, "ground_state": {"method": "r²SCAN", "program": "our DFT code", "energy_above_hull_meV_per_atom": 0, "magnetic_order": "none"}, "run_times": {"this_property": ["Our DFT code, r²SCAN single point with Bader charges (30 atoms, 72 k-points): 35 s on 16 vCPUs (AMD EPYC)."]}}